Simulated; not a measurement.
{"formula": "Ra2U2O7", "space_group": "Imma", "property": "relaxed structure and formation energy", "method": {"name": "r²SCAN+U (U = 1 eV on uranium)", "program": "dft", "known_error": "On oxides and halides of Ce and uranium in our tests, it missed measured formation enthalpies by 0.04 eV per atom on average."}, "notes": ["DFT took every step of the relaxation. No distortion of lower symmetry was looked for, except any that an order of spins or orbitals brings, so the crystal may be unstable against one.", "The values with spin–orbit coupling rest on a further run, with no atom moved and the spins started along c. All the others leave it out.", "The hull is built from a list of measured and predicted phases of these elements, in the same method. Most of those were relaxed by a learned potential and then loosely by DFT, which in a few left the potential's cell as it was.", "The energies of the metals with a U, and of O₂, F₂ and Cl₂, each have a shift that is fitted to measured formation enthalpies.", "A label such as Ra1 counts that element's sites, in the structure's order.", "The formation energy is relative to bcc Ra, uranium's fitted energy and O₂'s fitted energy.", "Our list of phases has no other structure of this formula, so none was compared.", "Nearly all the compounds of Ra from which the hull is built are copies of like elements' compounds, so a missing competing phase is likelier than usual.", "The moments on uranium are the spins alone, without the orbital moment, which opposes the spin and is usually as large or larger. The real moments on uranium, and their order, may be quite different, or they may vanish.", "Radium and uranium have no stable isotopes, so this crystal is radioactive.", "The formation energy isn't corrected for spin–orbit coupling.", "In our tests on UO₂, CeO₂ and CeF₃, the gap in r²SCAN+U was about 1 to 3 eV too narrow (against the measured gaps in Chen and Kaltsoyannis, J. Phys. Chem. C 126, 11426, 2022; Lukens et al., Chemical Science, 2023; and Itoh et al., Journal of Luminescence, 2009).", "With spin–orbit coupling a gap in r²SCAN+U is usually too narrow, so it needn't be nearer the real one than the gap without.", "r²SCAN+U can choose the wrong magnetic order, or give one to a crystal that really has none."], "caution": "Some of these results are doubtful; see the notes after them.", "structure": {"cell": {"a": 8.273, "b": 11.455, "c": 8.363}, "sites": [["Ra", "4a", 0, 0, 0], ["Ra", "4c", 0.25, 0.25, 0.25], ["U", "4b", 0, 0, 0.5], ["U", "4d", 0.25, 0.25, 0.75], ["O", "4e", 0, 0.25, 0.84], ["O", "8h", 0, 0.0918, 0.2899], ["O", "16j", 0.2011, 0.1195, 0.5714]], "relaxed_in": "r²SCAN+U (U = 1 eV on uranium)", "before_relaxation": {"source": "a guess, made by putting other elements into another crystal's structure, with its cell estimated from like compounds, by learned potentials and a fit to DFT's volumes", "space_group": "Imma", "cell": {"a": 8.345, "b": 11.556, "c": 8.357}, "sites": [["Ra", "4a", 0, 0, 0], ["Ra", "4c", 0.25, 0.25, 0.25], ["U", "4b", 0, 0, 0.5], ["U", "4d", 0.25, 0.25, 0.75], ["O", "4e", 0, 0.25, 0.8391], ["O", "8h", 0, 0.0934, 0.2846], ["O", "16j", 0.2038, 0.119, 0.5677]]}}, "values": {"formation_energy_eV_per_atom": -3.47, "energy_above_hull_meV_per_atom": 0, "band_gap_eV": 2.16, "gap_is_direct": false, "least_direct_gap_eV": 2.33, "density_g_per_cm3": 8.72, "volume_Å3_per_atom": 18.01, "magnetic_order": "ferrimagnetic", "kind_of_order_is_decided_in_this_method": true, "net_moment_μB_per_formula_unit": 0.0, "band_gap_with_spin_orbit_eV": 1.88, "dimensions_of_bonding": 3, "is_polar": false, "nearest_neighbours_Å": {"U–O": 2.05, "Ra–O": 2.64}, "neighbours": {"Ra1": "8 O (2 at 2.64, 4 at 2.89 and 2 at 3.16 Å) [RaO₈ hexagonal bipyramid]", "Ra2": "8 O (4 at 2.77 and 4 at 3.10 Å)", "U1 and U2": "6 O at 2.05 to 2.24 Å [UO₆ octahedron, angles 84 to 96°]", "O1 and O3": "2 U at 2.15 to 2.24 Å (139 to 140° apart) and 2 Ra at 2.89 to 3.16 Å", "O2": "1 U at 2.05 Å and 3 Ra (1 at 2.64 and 2 at 2.77 Å)"}, "lowest_mixture_of_other_formulas": [{"formula": "Ra3U4O12", "space_group": "C2/m", "share_of_atoms": 0.576, "formation_energy_eV_per_atom": -3.444, "structure_is_by_analogy": true}, {"formula": "Ra2UO5", "space_group": "C2/c", "share_of_atoms": 0.242, "formation_energy_eV_per_atom": -3.266, "structure_is_by_analogy": true}, {"formula": "RaUO4", "space_group": "Pbcm", "share_of_atoms": 0.182, "formation_energy_eV_per_atom": -3.358, "structure_is_by_analogy": true}], "energy_above_that_mixture_meV_per_atom": -85}, "notes_on_the_results": {"notes": ["Through its 8 O, Ra1 shares edges with 4 Ra and 6 U, and corners with 2 Ra and 2 U. Through its 8 O, Ra2 shares edges with 6 Ra and 6 U. Through its 6 O, U1 shares edges with 6 Ra, and corners with 2 Ra and 4 U (U–O–U 139°). Through its 6 O, U2 shares edges with 6 Ra, and corners with 6 U (U–O–U 139 to 140°).", "The relaxed crystal is itself among the listed phases, one built by analogy with a form of Ba₂U₂O₇.", "Occupations of the f shells' natural orbitals, out of 1 for each spin, with U = 1 eV on uranium: U1, majority 1.00, 0.31, 0.19, 0.18, 0.09 × 2, 0.05 and minority 0.24, 0.15, 0.14, 0.08 × 2, 0.05, 0.00; U2, majority 1.00, 0.24, 0.23, 0.20, 0.08 × 2, 0.07 and minority 0.18 × 2, 0.16, 0.08 × 2, 0.07, 0.00. These 5f orbitals are found without spin–orbit coupling, which would mix them, so the real states are combinations of them.", "The electrons with a U may settle in several states, and this is the lowest that a search found in this cell.", "The band gap runs from the top of the valence bands at the zone-boundary point k = (0, 1, 0) in the spin of the positive moments to the bottom of the conduction bands at Γ in the other. The least direct gap within one spin lies at Γ. Here k is in the reciprocal axes of the conventional cell."]}, "run_times": {"relaxation_and_ground_state": ["r²SCAN+U single point, 10 runs (22 atoms): from 55 s (3×3×3 k-mesh, light settings) to 3.8 min (3×3×3 k-mesh, spin-polarised) on 4 vCPUs (Intel Xeon), summing to 20 min.", "r²SCAN+U single point, 11 runs (spin-polarised): from 34 s (22 atoms, 3×3×3 k-mesh, light settings) to 6.4 min (44 atoms, 64 k-points) on 16 vCPUs (Intel Xeon), summing to 22 min.", "r²SCAN+U search for the lowest filling of the orbitals, 2 runs (22 atoms, 2×2×2 k-mesh, spin-polarised, light settings): 70 s to 5.8 min each on 4 vCPUs (Intel Xeon).", "r²SCAN+U relaxation (22 atoms, 3×3×3 k-mesh, spin-polarised, 6 steps): 2.8 min on 16 vCPUs (Intel Xeon).", "r²SCAN+U single point with band energies, 3 runs (22 atoms, spin-polarised): from 50 s (16 k-points, bands at 14 k-points) to 2.5 min (128 k-points, bands at 55 k-points) on 16 vCPUs (Intel Xeon), summing to 5.2 min.", "r²SCAN+U+SOC single point with band energies, 2 runs (22 atoms, 16 k-points): 2.6 min (bands at 14 k-points) and 32 min (with a search for the band edges over many further k-points) on 16 vCPUs.", "Together these used 19 vCPU-hours."]}}